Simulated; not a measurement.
{"formula": "Ba2TbSbO6", "space_group": "Fm-3m", "property": "relaxed structure and formation energy", "method": {"name": "r²SCAN", "program": "our DFT code", "known_error": "On compounds of trivalent lanthanides with 4f in the core in our tests, it missed measured volumes by 1.5% and five formation enthalpies by 0.1 eV per atom on average. Its competing phases and elements may have used one too. Put on one zero, their energies agreed within 0.13 meV per atom in nine of ten, but about one magnetic run in fifty ended in another state."}, "notes": ["A learned potential took the relaxation's first steps, and DFT finished it. No distortion of lower symmetry was looked for, except any that an order of spins or orbitals brings, so the crystal may be unstable against one.", "The values with spin–orbit coupling rest on a further run, with no atom moved. All the others leave it out.", "The hull is built from a list of measured and predicted phases of these elements, in the same method. Most of those were relaxed by a learned potential and then loosely by DFT, which in a few left the potential's cell as it was.", "Tb is calculated as trivalent, with its 4f electrons held in the core, so their moment and levels are left out. Its PAW file is pslibrary's, regenerated with an added f projector that was set by agreement with VASP.", "The gap in r²SCAN is usually too narrow, but the 4f levels that are left out, above all Pr's and Tb's, can really lie inside a wide gap, and make the real one narrower still.", "Its values with spin–orbit coupling are our DFT code's without it, plus the changes that VASP finds in r²SCAN, since our DFT code can't add it with our PAW files that hold 4f electrons in the core."], "caution": "Some of these results are doubtful; see the notes after them.", "values": {"formation_energy_eV_per_atom": -2.948, "energy_above_hull_meV_per_atom": 0, "band_gap_eV": 4.71, "gap_is_direct": true, "least_direct_gap_eV": 4.71, "density_g_per_cm3": 7.15, "volume_Å3_per_atom": 15.13, "magnetic_order_without_4f_moments": "none", "formation_energy_with_spin_orbit_eV_per_atom": -2.94, "band_gap_with_spin_orbit_eV": 4.7, "least_direct_gap_with_spin_orbit_eV": 4.7, "dimensions_of_bonding": 3, "is_polar": false, "nearest_neighbours_Å": {"Sb–O": 1.99, "Tb–O": 2.24, "Ba–O": 2.99}, "neighbours": {"Ba": "12 O at 2.99 Å [BaO₁₂ cuboctahedron]", "Tb": "6 O at 2.24 Å [TbO₆ octahedron]", "Sb": "6 O at 1.99 Å [SbO₆ octahedron]", "O": "1 Sb at 1.99 Å, 1 Tb at 2.24 Å and 4 Ba at 2.99 Å"}, "shortest_distances_of_other_pairs_Å": {"Ba–Tb": 3.66, "Ba–Sb": 3.66}, "lowest_mixture_of_other_formulas": [{"formula": "Ba4Sb2O9", "space_group": "P6_3/m", "share_of_atoms": 0.375, "formation_energy_eV_per_atom": -2.485, "structure_is_by_analogy": true}, {"formula": "Ba4TbSbO8", "space_group": "Cmmm", "share_of_atoms": 0.35, "formation_energy_eV_per_atom": -2.903, "structure_is_by_analogy": true}, {"formula": "Tb3SbO7", "space_group": "Cmcm", "share_of_atoms": 0.275, "formation_energy_eV_per_atom": -3.25, "structure_is_from": "the Materials Project"}], "energy_above_that_mixture_meV_per_atom": -106}, "measured": ["Measured at an unlisted temperature: a = 8.452 Å (Zeitschrift für anorganische und allgemeine Chemie 510, 194, 1984; COD 1535918). The relaxed volume is 0.2% larger. In the measured cell, the relaxed fractional coordinates put every atom within 0.01 Å of its measured place.", "Measured: volume 15.09 Å³/atom (diffraction)."], "structure": {"cell": {"a": 8.458}, "sites": [["Ba", "8c", 0.25, 0.25, 0.25], ["Tb", "4a", 0, 0, 0], ["Sb", "4b", 0.5, 0.5, 0.5], ["O", "24e", 0.2646, 0, 0]], "relaxed_in": "r²SCAN", "before_relaxation": {"source": "a measured one from the Crystallography Open Database", "space_group": "Fm-3m", "cell": {"a": 8.452}, "sites": [["Ba", "8c", 0.25, 0.25, 0.25], ["Tb", "4a", 0, 0, 0], ["Sb", "4b", 0.5, 0.5, 0.5], ["O", "24e", 0.265, 0, 0]]}}, "notes_on_the_results": {"notes": ["The formation energy is relative to bcc Ba, hcp Tb (with weak ferromagnetic 5d moments in r²SCAN; another order or stacking of that metal may lie slightly lower), rhombohedral Sb and O₂ molecules.", "Another structure of this formula, one built by analogy with a form of Ba₂NdSbO₆, in space group R-3, is level with the crystal, and has nearly the same volume.", "The relaxed crystal is itself among the listed phases, one from the Materials Project, and the Materials Project or the COD lists a sample in its space group.", "Formation energies here have false steps from one lanthanide to the next. In our tests against measurement, and relative to La₂O₃, the sesquioxides in plain r²SCAN are bound too weakly by 0.4 eV for each Pr, 0.25 for Nd and 0.1 for Sm, and too strongly for Tb to Tm. The steps are smaller in alloys. The energy above the hull mostly cancels these steps. These calculations overstate the lanthanides' contraction. In our r²SCAN tests against measured cells, insulators' volumes were typically 2% too large with Pr or Nd and 1 to 2% too small with Dy to Tm, against 0.5% too large with Y, La or Lu.", "No moments survive from a start with parallel spins.", "The band gap is direct, at Γ.", "In VASP's r²SCAN, the gap with spin–orbit coupling is 4.68 eV, against 4.69 eV without it."]}, "run_times": {"relaxation_and_ground_state": ["Our DFT code, r²SCAN single point, 2 runs (10 atoms): 4 s (4×4×4 k-mesh, spin-polarised) and 4 s (7×7×7 k-mesh) on 4 vCPUs (AMD EPYC).", "Our DFT code, r²SCAN relaxation (10 atoms, 4×4×4 k-mesh, 5 steps): 6 s on 4 vCPUs (AMD EPYC).", "Our DFT code, r²SCAN single point with band energies, 2 runs (10 atoms, 4×4×4 k-mesh): 5 s (bands at 2 k-points) and 8 s (bands at 32 k-points) on 4 vCPUs (AMD EPYC)."]}}